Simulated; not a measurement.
{"formula": "MgAl8", "space_group": "I4/mmm", "property": "electric field gradients and quadrupole couplings", "method": {"name": "r²SCAN", "program": "dft", "known_error": "In our tests on 74 crystals, 83 quadrupole couplings of various elements lay typically 10% from the measured ones, and within 25% four times in five, though small ones can be far off."}, "notes": ["The gradients are for atoms at rest. Vzz is the tensor's principal value of largest size. A coupling is the size of eQVzz/h, for the isotope's tabulated quadrupole moment Q (Stone, IAEA, INDC(NDS)-0833, 2021). A site's number counts its element's sites in the structure's order."], "caution": "Some of these results are doubtful; see the notes after them.", "values": {"sites": {"Mg": {"Vzz_1e21_V_per_m2": 0.17, "asymmetry": 0.0, "isotope": "25Mg", "quadrupole_coupling_size_MHz": 0.799, "highest_NQR_line_MHz": 0.24}, "Al1": {"Vzz_1e21_V_per_m2": 0.23, "asymmetry": 0.63, "Vzz_axis": "at right angles to c", "isotope": "27Al", "quadrupole_coupling_size_MHz": 0.829, "highest_NQR_line_MHz": 0.233}, "Al2": {"Vzz_1e21_V_per_m2": -0.18, "asymmetry": 0.49, "Vzz_axis": "at right angles to c (along its bonds to Al and Mg)", "isotope": "27Al", "quadrupole_coupling_size_MHz": 0.621, "highest_NQR_line_MHz": 0.179}}}, "structure": {"cell": {"a": 8.591, "c": 4.031}, "sites": [["Mg", "2a", 0, 0, 0], ["Al", "8h", 0.3305, 0.3305, 0], ["Al", "8i", 0.3355, 0, 0]], "relaxed_in": "r²SCAN", "starting_structure": "a calculated one from the Alexandria database"}, "ground_state": {"method": "r²SCAN", "program": "dft", "energy_above_hull_meV_per_atom": 24, "magnetic_order": "none"}, "notes_on_the_results": {"notes": ["At Al1, a coarser mesh of k-points changes the gradient by 16%.", "At Al2, a coarser mesh of k-points changes the gradient by 9%.", "By Löwdin's projections, Al1's p orbital along the axis of Vzz holds 0.68 electrons, and the two across it 0.76 each on average; Al2's p orbital along the axis of Vzz holds 0.77 electrons, and the two across it 0.69 each on average. These counts move charge from anions to cations, so they compare only between sites with like neighbours, and to about 0.03 electron. In our tests an imbalance of under 0.2 electron followed the gradient poorly.", "At Mg, a coarser mesh of k-points may change the gradient by up to a quarter, or by 0.04 × 10²¹ V/m² where it is small."]}, "run_times": {"this_property": ["r²SCAN single point with electric field gradients (9 atoms, 2,880 k-points): 5 s on 16 vCPUs (AMD EPYC).", "r²SCAN single point with electric field gradients (9 atoms, 1,296 k-points): 9 s on 4 vCPUs (AMD EPYC).", "r²SCAN single point (9 atoms, 648 k-points): 8 s on 4 vCPUs (AMD EPYC).", "Together these used 2.5 vCPU-minutes."]}}